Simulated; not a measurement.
{"formula": "Ho2Si4CN6", "space_group": "P2_1/c", "property": "point defect", "of": {"defect": "P on Si's site", "site": ["Si", "4e", 0.4957, 0.521, 0.2502]}, "method": {"name": "r²SCAN supercell at one k-point, searched from several starting structures in PBEsol, relaxed in VASP, given its energies by single points in our DFT code, corrected for its size, and set against HSE06's band edges", "program": "VASP 6.6.1 for the supercells' structures, with our DFT code for their energies, our DFT code for the band edges and the permittivity, and pydefect 0.10.1 for the correction", "known_error": "Twenty donors' levels were 0.15 eV from measured ones on average, but the seven deeper than 0.1 eV were 0.4 off and the worst 1.4; formation energies were 0.5 eV off for Schottky and Frenkel pairs, nearly all in halides, and a like calculation of neutral oxygen vacancies was 0.8 eV off. All those tests but the oxygen vacancies' had VASP's energies for the supercells, and not our DFT code's. The cells weren't relaxed again in our DFT code, which would usually change the energies only slightly."}, "notes": ["Aligned by the mean electrostatic potential, HSE06's valence-band top lies 0.59 eV below r²SCAN's, and its conduction-band bottom 0.17 eV above r²SCAN's, whose gap is 3.67 eV with the supercell's settings. The 4f electrons of Ho are held in the core, so any band edge, level or trapping that they would bring is left out. Unless it is said below, a deep level stays put while those edges move, so its depth changes by that edge's shift.", "The remaining notes are on the crystal's structure and ground state.", "Ho is calculated as trivalent, with its 4f electrons held in the core, so their moment and levels are left out. Its PAW file is pslibrary's, regenerated with an added f projector that was set by agreement with VASP.", "The gap in r²SCAN is usually too narrow, but the 4f levels that are left out, above all Pr's and Tb's, can really lie inside a wide gap, and make the real one narrower still."], "caution": "Some of these results are doubtful; see the notes after them.", "values": {"host_band_gap_eV": 4.42, "stable_charges": [1, -1], "further_charges_may_be_stable": true, "transition_levels": [{"charges": "+1/-1", "above_valence_band_eV": 4.04, "below_conduction_band_eV": 0.39}], "formation_energy_with_fermi_level_at_valence_band_top_eV": {"+1": -1.22, "-1": 6.85}, "formation_energy_with_fermi_level_in_mid_gap_eV": 0.99, "growth_for_these_energies": {"favours_the_defect": "most", "chemical_potentials_from_elements_at_0_K_eV": {"P": -0.97, "Si": -0.93}, "in_equilibrium_with": ["elemental C", "solid Ho₃Si₆N₁₁ (structure by analogy)", "solid HoP from the Materials Project", "solid Si₃N₄ from the Materials Project"]}}, "structure": {"cell": {"a": 5.901, "b": 9.9, "c": 11.839, "beta": 119.6}, "sites": [["Ho", "4e", 0.1552, 0.0877, 0.4175], ["Ho", "4e", 0.1707, 0.0669, 0.9057], ["Si", "4e", 0.1786, 0.2269, 0.6589], ["Si", "4e", 0.2974, 0.7046, 0.8234], ["Si", "4e", 0.3354, 0.7124, 0.5792], ["Si", "4e", 0.4957, 0.521, 0.2502], ["C", "4e", 0.475, 0.7089, 0.247], ["N", "4e", 0.0056, 0.2099, 0.0014], ["N", "4e", 0.021, 0.2388, 0.2466], ["N", "4e", 0.2023, 0.0532, 0.6362], ["N", "4e", 0.2561, 0.5348, 0.7769], ["N", "4e", 0.4409, 0.5445, 0.6009], ["N", "4e", 0.4598, 0.7126, 0.9902]], "relaxed_in": "r²SCAN", "starting_structure": "a calculated one from the Materials Project"}, "ground_state": {"method": "r²SCAN", "program": "our DFT code", "energy_above_hull_meV_per_atom": 0, "magnetic_order_without_4f_moments": "none"}, "notes_on_the_results": {"notes": ["Charges from +1 to −1 were calculated, in a supercell of 104 atoms whose images lie 11.5 Å apart. There, at one mean-value k-point, away from Γ, VASP relaxed 13 defect structures with PBEsol, and then, with r²SCAN, the best at each charge that the defect held. A relaxation stops, often at its first step in the second functional, once it is predicted to gain under 4 meV more in the first or 8 meV in the second, and that gain is counted. One that runs out of steps may have up to 50 meV left. The size correction (after Kumagai and Oba) uses a static permittivity of 14.0 to 18.9 by axis. Of three sites it is on the one that is lowest at a charge of +1, by 0.06 and 0.19 eV in PBEsol. Its other charges were started only there, and on another site its levels may differ. Of the four sites that Si has, only three were calculated.", "The formation energies and levels are from single points in our DFT code with r²SCAN, at the same k-point, on the structures that VASP relaxed: the perfect cell's and the defect's at charges of +1 and −1, and also as the trapped electron distorts it. The elements' energies are our DFT code's too, as the chemical potentials are. The structures, the spins, the orbitals that decide which states count and the relaxation that follows a capture are VASP's. So are r²SCAN's own gap and band edges above. Our DFT code holds the 4f electrons of Ho in the core too, with an f projector that was set by agreement with VASP.", "The level (+1/−1) takes more than one electron at once, but there the charge 0 lies 0.03 eV higher with its electron self-trapped (and its self-interaction taken out), so near that a negative U isn't shown.", "At a charge of +1, it has 3 N at 1.65 Å and 1 C at 1.80 Å, where Si had 3 N at 1.74 Å and 1 C at 1.86 Å. At a charge of −1, it has 2 N at 1.66 Å and 1 C at 1.81 Å, where Si had 3 N at 1.74 Å and 1 C at 1.86 Å (of which 1 N is now 2.82 Å away), and lies 0.8 Å off the site.", "The following capture's numbers are only for information, and aren't settled, since one of its two states is never stable. At a charge of 0 the defect can capture a hole from the valence-band top, which frees 4.06 eV. The atoms then move, by 2.6 amu^½ Å in mass-weighted distance, and give 0.65 eV to phonons, so the emission peaks at 3.41 eV. Of that relaxation, 0.23 eV is the correction for the cell's size, mostly for the ions' polarisation beyond it. The motion and its forces are only those within the cell. By the forces that set off that motion, the phonons' mean energy is 65 meV, and so the Huang–Rhys factor is 10. That makes the band 0.49 eV wide at half its height in the cold, and 0.53 eV at 300 K. The two states' parabolas cross 4.4 eV up, which is the classical barrier to capture without light. Any error in HSE06's gap passes into these energies. This capture is at the level (+1/0), 4.06 eV above the valence-band top and 0.36 eV below the conduction-band bottom. That isn't among the levels above, since the state at a charge of 0 misses being stable by 0.03 eV where it comes nearest. In that state the electron traps itself. It is shared by two Ho, which close from 3.68 to 3.54 Å and hold 36% and 27% of its orbital.", "With the Fermi level at the valence-band top, the formation energy is 2.84 eV at a charge of 0. By these runs that charge is never stable.", "N₂ is taken as no richer than at 1000 K and 1 bar, and all else is at 0 K. With the Fermi level less than 1.22 eV above the valence-band top its energy is below zero, so it would form until it had pushed the Fermi level back.", "Only the nearest neighbours are listed, so longer bonds may be left out. HSE06 often makes so wide a gap too narrow, by a few tenths of an eV or, in the widest, by over 2 eV, so levels may lie further from one edge or both than is given, and one just inside the true gap may be missed. The edges' error also passes into the formation energies of charged states, and of those with a shallow or localised carrier."]}, "run_times": {"this_property": ["Our DFT code, r²SCAN single point (52 atoms, 16 k-points): 12 s on 16 vCPUs (Intel Xeon).", "Our DFT code, HSE06 single point with band energies (52 atoms, 8 k-points, bands at 2 k-points): 5.1 min on 16 vCPUs (Intel Xeon).", "Our DFT code, r²SCAN single point with band energies (52 atoms, 45 k-points, bands at 4 k-points): 22 s on 16 vCPUs (Intel Xeon).", "Our DFT code, r²SCAN DFPT Γ-point phonons, permittivity and Born charges with their ground state (52 atoms, 16 k-points, 72-point k-mesh for the field's response in a reduced basis): 91 min on 16 vCPUs (Intel Xeon).", "pydefect, finite-size charge corrections, 21 runs: 2 to 4 s each on 4 vCPUs, summing to 62 s.", "Our DFT code, r²SCAN single point, 4 runs (104 atoms, 1 k-point): from 20 s to 29 s (charged cell) on 16 vCPUs (Intel Xeon), summing to 94 s.", "Our DFT code, r²SCAN single point with band energies (52 atoms, 45 k-points, bands at 12 k-points): 51 s on 16 vCPUs (Intel Xeon).", "Its runs, timed or not, include those on the perfect crystal, and any on an element, but not those behind its hull of competing phases."]}}